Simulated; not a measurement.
{"material": "amorphous SiO₂/largely crystalline HfO₂ with an oxide layer of 50% B and 50% Sc, at 10.9×10¹⁴ cations/cm²", "family": "thinner and thicker dipole layers between amorphous silica and largely crystalline hafnia", "design": {"dopant": "Sc", "codopant": "B", "share": 50, "cations": 12}, "added_cations_1e14_per_cm2": {"B": 5.44, "Sc": 5.44}, "method": "Learned potentials made this structure. NEP89 quenched the two films, and PET-MAD relaxed them, and then, with every mass set to 25 u, melted the middle of the stack at 5000 K, held it at 3200 K for 4.5 ps, cooled it to 1400 K in 9 ps and then to 100 K, and relaxed it. r²SCAN at 500 eV (PAW, Γ point, dipole correction) then relaxed it for up to 12 steps, towards 0.12 eV/Å. Atoms tagged 0 stayed where the potentials put them, and those tagged 2 moved as one body. The undoped stacks' and crystalline oxides' values were calculated beforehand in the DFT code, with the same PAW files. A threshold shift is the vacuum step of a blank, which is the same stack with a layer of HfO₂, less this stack's. The blank's layer has as many cations as this one. What HSE06 adds to the blank is taken from a blank with eight. No cell was tested for whether bonds still join the silica to the hafnia.", "check_against_measurements": "At this dose the method failed its check. With La, Al and Y, mean shifts from the blank were 0.37 V off, where predicting no shift gives 0.29, though the three came out in the measured order. From the stack with no layer, which wasn't the check's zero, they were 0.20 V off. The measured values were interpolated or scaled from other doses, and the other elements and quantities are unchecked at this one. No measured shift was compared for B. Measured with Sc alone, in other stacks: −0.05 V for a whole film of its oxide, with fixed charge taken out (Adachi et al., ECS Transactions 11(4), 157, 2007).", "limits": "There is no silicon channel, gate metal or fixed charge, and the layer was put at the interface by hand. The potentials have no explicit long-range electrostatics. PET-MAD's energies favour large dipoles more than r²SCAN's do, so it probably exaggerates differences between layers. The slab's free faces can set its gap. The melt's height is fixed by an assumed volume for each oxide, which the added thickness mostly repeats.", "note": "This is one small glass. Its step scatters from glass to glass by 0.6 to 1.2 V, depending on the layer, so only the mean of many is a prediction. A state's shares are as the DFT code divides it among the atoms, and another division would give other shares.", "zero_of_the_shifts": "The blank only adds HfO₂ to HfO₂, which should shift nothing, yet its vacuum step lies 0.41 ± 0.05 V from that of the stack with no layer, for an unknown cause. So the zero of these shifts is unsure by about that much, and those from the blank were mostly more negative than the measured ones. This layer's mean shift is negative from the blank and positive from the stack with no layer, so the calculation doesn't show which way it moves a threshold.", "threshold_shift_of_all_cells_V": {"mean": -0.246, "standard_error": 0.081, "cells": 127, "mean_from_the_stack_with_no_layer": 0.161}, "r2SCAN": {"vacuum_step_hafnia_less_silica_eV": -2.185, "slab_gap_eV": 3.729, "highest_filled_state_shares": {"O": 0.95, "Si": 0.04, "Hf": 0.0, "Sc": 0.01, "B": 0.0}, "lowest_empty_state_shares": {"O": 0.4, "Si": 0.0, "Hf": 0.6, "Sc": 0.0, "B": 0.0}, "threshold_shift_V": 1.155, "largest_force_left_eV_per_angstrom": 0.101, "dopants": {"B": {"effective_coordination_number": 2.93, "oxygen_bond_angstrom": 1.37, "share_of_its_oxygens_on_Si": 0.11, "share_of_its_oxygens_on_Hf": 0.61}, "Sc": {"effective_coordination_number": 4.19, "oxygen_bond_angstrom": 2.051, "share_of_its_oxygens_on_Si": 0.45, "share_of_its_oxygens_on_Hf": 0.32}}, "Si_O_Si_bridges": 42, "oxygens_on_one_Si": 12, "O_O_bonds": 0}, "structure_from_the_learned_potentials": {"cell_angstrom": [10.5, 10.5, 30.0], "elements": "O Si O Si O O Si Si O Si O Si O O O O Si O O O O Si Si O O O Si O O O O O Si O O O O Si O O O O Si O O Si Si Si O O O Si O O Si O O O O O O Si Si O O O O O Si Si Si Si O Hf O O Hf O O O Hf Hf O O O Hf O Hf O Hf O O Hf O O O O Hf O O O O O Hf Hf O O Hf Hf O O Hf Hf O Hf O O Hf O O O O O O O O Hf O Hf O Hf O O O O O O Hf O O O Hf Hf Hf O O Sc O Sc B O B O O O O O O Sc O O B O B O O B O O B Sc Sc O Sc", "tags": "001110000111110001010111100110010101011101101011111100110110000000000011112222222112121111212222121111112121222222222121111222211122121211112111111111111111111111111111111111", "positions_angstrom": [[10.264, 2.8, 5.561], [2.263, 7.018, 7.105], [7.12, 1.421, 17.576], [7.684, 0.057, 12.182], [3.96, 6.752, 11.148], [3.798, 2.827, 8.35], [10.419, 5.594, 7.6], [8.931, 3.667, 6.069], [3.517, 6.931, 6.102], [5.06, 6.741, 12.39], [5.485, 1.794, 9.947], [3.94, 2.283, 9.831], [8.282, 4.08, 11.727], [4.842, 10.168, 11.087], [2.628, 7.058, 8.685], [5.298, 7.05, 7.926], [6.586, 6.3, 8.518], [0.666, 0.054, 13.657], [7.691, 7.498, 8.583], [8.695, 6.443, 10.802], [1.378, 5.684, 6.922], [1.036, 1.125, 12.522], [10.287, 6.529, 14.971], [9.149, 2.375, 10.01], [0.924, 0.054, 11.217], [4.754, 1.205, 6.409], [3.985, 2.627, 6.746], [7.329, 10.436, 10.595], [2.508, 1.744, 12.709], [5.816, 10.239, 8.379], [1.142, 0.468, 6.191], [5.827, 8.18, 12.343], [9.658, 3.0, 8.631], [3.948, 9.458, 13.687], [2.437, 2.69, 6.197], [4.413, 6.735, 16.884], [10.167, 6.987, 8.377], [7.492, 5.414, 11.209], [3.667, 3.355, 10.986], [8.607, 9.36, 12.756], [7.506, 3.908, 5.283], [2.857, 9.044, 10.247], [5.874, 0.225, 9.947], [3.308, 9.922, 7.501], [0.055, 2.41, 12.227], [5.055, 7.336, 6.339], [1.923, 10.296, 9.92], [9.063, 7.456, 9.513], [6.519, 5.463, 9.904], [8.229, 1.561, 12.437], [9.596, 8.74, 10.266], [3.232, 3.207, 12.547], [1.452, 8.335, 6.597], [1.031, 9.946, 8.597], [2.663, 7.431, 10.324], [2.815, 1.122, 9.869], [5.306, 8.948, 6.115], [2.11, 4.357, 12.768], [6.364, 5.73, 12.346], [5.923, 6.235, 5.473], [10.247, 4.506, 8.783], [1.723, 9.815, 7.176], [6.281, 4.722, 6.044], [6.855, 5.044, 7.534], [4.933, 3.802, 6.116], [8.547, 2.899, 7.452], [9.44, 5.187, 6.379], [0.447, 2.175, 8.046], [0.943, 2.064, 6.476], [4.836, 10.209, 7.073], [5.115, 9.631, 12.592], [9.07, 2.669, 11.604], [5.797, 10.409, 19.257], [4.351, 8.163, 15.238], [0.552, 6.386, 24.653], [0.547, 8.828, 24.715], [9.302, 2.44, 24.292], [2.298, 6.435, 22.695], [4.048, 6.385, 24.652], [2.299, 1.188, 22.711], [2.298, 7.681, 24.284], [2.19, 1.319, 20.616], [8.759, 5.527, 18.651], [9.298, 9.16, 22.902], [0.571, 5.574, 21.01], [5.801, 2.44, 24.292], [3.987, 0.019, 21.02], [5.578, 1.388, 20.508], [8.15, 8.838, 17.584], [2.379, 6.467, 20.539], [5.796, 6.439, 22.694], [0.628, 2.417, 20.344], [0.551, 5.022, 23.177], [2.299, 3.906, 22.895], [7.55, 8.828, 24.717], [0.55, 3.584, 24.711], [2.482, 5.388, 18.841], [9.299, 7.684, 24.285], [7.433, 5.101, 21.003], [7.574, 7.66, 20.695], [0.363, 6.103, 16.45], [4.091, 7.73, 20.858], [2.126, 0.342, 16.35], [9.228, 6.261, 20.376], [4.049, 10.274, 23.193], [2.169, 8.125, 19.302], [9.302, 6.436, 22.698], [4.157, 4.01, 19.058], [7.55, 10.276, 23.195], [5.801, 3.91, 22.898], [7.551, 1.142, 24.67], [2.3, 2.437, 24.293], [0.549, 10.274, 23.194], [9.303, 3.906, 22.893], [7.553, 5.022, 23.174], [0.553, 1.14, 24.669], [4.047, 8.826, 24.713], [0.524, 9.377, 19.111], [4.051, 1.14, 24.668], [8.687, 3.361, 16.038], [3.689, 4.219, 17.073], [5.504, 5.55, 18.7], [2.352, 7.831, 15.803], [5.8, 9.164, 22.905], [7.553, 3.585, 24.708], [5.8, 1.192, 22.711], [5.799, 7.682, 24.284], [5.779, 2.484, 16.011], [2.379, 5.958, 16.799], [8.66, 6.515, 15.178], [4.049, 5.022, 23.176], [2.298, 9.16, 22.902], [6.278, 5.313, 16.453], [9.3, 1.186, 22.712], [6.26, 8.502, 15.294], [7.548, 6.387, 24.648], [4.054, 5.216, 20.946], [4.128, 9.155, 19.367], [0.654, 10.373, 21.011], [9.305, 0.089, 19.154], [4.049, 3.583, 24.709], [9.427, 1.398, 20.626], [5.77, 6.653, 20.509], [7.508, 9.282, 19.419], [0.42, 5.474, 13.911], [3.902, 9.571, 17.322], [1.099, 9.482, 15.313], [2.395, 0.211, 18.773], [7.801, 1.729, 15.774], [1.684, 4.939, 13.91], [4.441, 3.347, 13.574], [9.087, 9.474, 16.851], [6.066, 3.382, 20.178], [4.978, 2.2, 18.311], [8.36, 3.01, 20.322], [4.443, 6.599, 13.897], [10.458, 9.279, 17.107], [9.969, 7.978, 19.822], [8.014, 8.486, 14.58], [7.513, 0.266, 21.044], [3.72, 2.542, 20.446], [7.31, 3.82, 20.436], [2.493, 4.946, 15.033], [5.437, 5.914, 17.331], [5.792, 8.047, 19.022], [1.332, 7.296, 11.231], [2.845, 10.438, 17.374], [10.434, 8.018, 14.29], [6.354, 0.056, 13.148], [5.919, 2.022, 17.328], [8.37, 5.132, 16.753], [0.026, 8.636, 11.977], [8.769, 10.157, 15.687], [4.71, 4.133, 15.318]]}, "structure_after_r2SCAN": {"cell_angstrom": [10.5, 10.5, 30.0], "elements": "O Si O Si O O Si Si O Si O Si O O O O Si O O O O Si Si O O O Si O O O O O Si O O O O Si O O O O Si O O Si Si Si O O O Si O O Si O O O O O O Si Si O O O O O Si Si Si Si O Hf O O Hf O O O Hf Hf O O O Hf O Hf O Hf O O Hf O O O O Hf O O O O O Hf Hf O O Hf Hf O O Hf Hf O Hf O O Hf O O O O O O O O Hf O Hf O Hf O O O O O O Hf O O O Hf Hf Hf O O Sc O Sc B O B O O O O O O Sc O O B O B O O B O O B Sc Sc O Sc", "tags": "001110000111110001010111100110010101011101101011111100110110000000000011112222222112121111212222121111112121222222222121111222211122121211112111111111111111111111111111111111", "positions_angstrom": [[10.264, 2.8, 5.561], [2.263, 7.018, 7.105], [6.802, 1.467, 17.219], [7.649, 0.182, 12.117], [3.956, 6.839, 11.166], [3.798, 2.827, 8.35], [10.419, 5.594, 7.6], [8.931, 3.667, 6.069], [3.517, 6.931, 6.102], [5.014, 6.763, 12.419], [5.458, 1.818, 10.015], [3.925, 2.297, 9.816], [8.251, 4.162, 11.734], [4.914, 10.037, 10.977], [2.628, 7.058, 8.685], [5.298, 7.05, 7.926], [6.586, 6.3, 8.518], [0.529, 0.07, 13.467], [7.691, 7.498, 8.583], [8.66, 6.529, 10.825], [1.378, 5.684, 6.922], [0.965, 1.19, 12.415], [9.983, 6.563, 14.599], [9.1, 2.42, 10.014], [0.857, 0.166, 11.098], [4.754, 1.205, 6.409], [3.985, 2.627, 6.746], [7.366, 10.595, 10.529], [2.425, 1.825, 12.629], [5.816, 10.239, 8.379], [1.142, 0.468, 6.191], [5.864, 8.194, 12.491], [9.658, 3.0, 8.631], [3.821, 9.51, 13.495], [2.437, 2.69, 6.197], [4.098, 6.838, 16.669], [10.167, 6.987, 8.377], [7.465, 5.486, 11.218], [3.553, 3.438, 10.855], [8.535, 9.454, 12.619], [7.506, 3.908, 5.283], [2.813, 9.061, 10.28], [5.892, 0.266, 9.904], [3.308, 9.922, 7.501], [-0.02, 2.474, 12.212], [5.055, 7.336, 6.339], [1.918, 10.318, 9.895], [9.059, 7.483, 9.491], [6.502, 5.491, 9.913], [8.133, 1.686, 12.472], [9.566, 8.806, 10.181], [3.068, 3.319, 12.388], [1.452, 8.335, 6.597], [1.031, 9.946, 8.597], [2.625, 7.449, 10.318], [2.868, 1.092, 9.86], [5.306, 8.948, 6.115], [1.892, 4.425, 12.496], [6.328, 5.776, 12.356], [5.923, 6.235, 5.473], [10.247, 4.506, 8.783], [1.723, 9.815, 7.176], [6.281, 4.722, 6.044], [6.855, 5.044, 7.534], [4.933, 3.802, 6.116], [8.547, 2.899, 7.452], [9.44, 5.187, 6.379], [0.447, 2.175, 8.046], [0.943, 2.064, 6.476], [4.836, 10.209, 7.073], [5.08, 9.648, 12.523], [9.01, 2.753, 11.596], [5.373, 10.558, 18.887], [4.085, 8.349, 15.168], [0.153, 6.585, 24.291], [0.148, 9.026, 24.352], [8.903, 2.638, 23.929], [1.899, 6.634, 22.332], [3.649, 6.583, 24.289], [1.9, 1.386, 22.348], [1.899, 7.88, 23.921], [1.802, 1.492, 20.253], [8.461, 5.672, 18.31], [8.899, 9.359, 22.539], [0.195, 5.683, 20.68], [5.402, 2.638, 23.93], [3.594, 0.185, 20.677], [5.186, 1.54, 20.131], [7.821, 8.913, 17.289], [1.982, 6.614, 20.177], [5.397, 6.638, 22.331], [0.237, 2.548, 19.89], [0.152, 5.221, 22.814], [1.9, 4.104, 22.532], [7.151, 9.026, 24.354], [0.15, 3.783, 24.348], [2.108, 5.488, 18.526], [8.9, 7.882, 23.922], [7.059, 5.28, 20.65], [7.229, 7.842, 20.298], [-0.001, 6.141, 16.103], [3.701, 7.889, 20.525], [1.782, 0.479, 16.026], [8.87, 6.408, 20.031], [3.65, 10.473, 22.83], [1.822, 8.254, 18.914], [8.903, 6.634, 22.335], [3.824, 4.168, 18.737], [7.151, 10.474, 22.832], [5.402, 4.109, 22.535], [7.152, 1.341, 24.307], [1.901, 2.636, 23.93], [0.15, 10.473, 22.831], [8.904, 4.104, 22.53], [7.154, 5.22, 22.811], [0.154, 1.339, 24.307], [3.648, 9.025, 24.35], [0.166, 9.52, 18.799], [3.652, 1.339, 24.306], [8.392, 3.462, 15.706], [3.412, 4.375, 16.764], [5.218, 5.672, 18.439], [2.044, 7.932, 15.598], [5.401, 9.363, 22.542], [7.154, 3.783, 24.345], [5.401, 1.39, 22.348], [5.4, 7.881, 23.921], [5.54, 2.718, 15.732], [2.033, 6.057, 16.497], [8.354, 6.614, 14.773], [3.65, 5.22, 22.813], [1.899, 9.359, 22.539], [6.055, 5.533, 16.223], [8.901, 1.385, 22.349], [5.97, 8.673, 15.262], [7.148, 6.586, 24.285], [3.665, 5.391, 20.61], [3.729, 9.292, 19.05], [0.273, 10.552, 20.668], [8.928, 0.201, 18.83], [3.65, 3.782, 24.346], [9.033, 1.573, 20.244], [5.406, 6.836, 20.176], [7.092, 9.468, 19.034], [0.1, 5.469, 13.574], [3.577, 9.72, 16.97], [0.766, 9.51, 15.116], [2.074, 0.342, 18.437], [7.478, 1.844, 15.405], [1.396, 5.015, 13.603], [4.292, 3.554, 13.365], [8.731, 9.559, 16.531], [5.681, 3.541, 19.928], [4.719, 2.375, 18.011], [7.993, 3.202, 19.93], [4.357, 6.608, 13.9], [10.097, 9.37, 16.829], [9.734, 8.081, 19.558], [7.572, 8.533, 14.249], [7.102, 0.467, 20.668], [3.323, 2.698, 20.079], [6.93, 3.991, 20.097], [2.186, 5.098, 14.731], [5.176, 6.075, 17.089], [5.394, 8.196, 18.678], [1.282, 7.314, 11.201], [2.509, 10.589, 17.04], [10.29, 8.034, 13.988], [6.3, 0.105, 13.088], [5.649, 2.178, 17.007], [8.147, 5.244, 16.412], [-0.03, 8.725, 11.895], [8.43, 10.222, 15.369], [4.495, 4.453, 15.041]]}, "run_times": ["melt and quench of 2 cells with the learned potential PET-MAD, 64 runs (174 atoms): 3,039 to 5,379 s each on 4 vCPUs (AMD EPYC).", "r²SCAN relaxation, 127 runs (174 atoms): 98 to 826 s each on 16 vCPUs (AMD EPYC, Intel Xeon).", "HSE06 single point, 4 runs (174 atoms): 584 to 919 s each on 16 vCPUs (AMD EPYC, Intel Xeon)."]}